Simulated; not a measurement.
{"formula": "BaGdAgSe2S", "space_group": "Cmcm", "property": "altermagnetism and spin splitting", "method": {"name": "r²SCAN+rVV10", "program": "dft", "known_error": "Its classing of a given order agreed with a second analysis for all 137 antiferromagnets in our tests, so it is as sure as the calculated order and structure."}, "notes": ["In the calculated order, spins are opposed in all of the Gd–Gd pairs at 4.24 Å and in none at 5.24 Å. The real crystal's pattern can be another.", "The remaining notes are on the crystal's structure and ground state.", "The gap in r²SCAN+rVV10 is typically 20 to 30% too narrow, by our tests.", "r²SCAN+rVV10 can choose the wrong magnetic order, or give one to a crystal that really has none."], "structure": {"cell": {"a": 4.24, "b": 13.964, "c": 10.488}, "sites": [["Ag", "4c", 0, 0.4722, 0.25], ["Ba", "4c", 0, 0.741, 0.25], ["Gd", "4a", 0, 0, 0], ["Se", "8f", 0, 0.3603, 0.0507], ["S", "4c", 0, 0.0738, 0.25]], "relaxed_in": "r²SCAN+rVV10", "starting_structure": "a calculated one from the Open Quantum Materials Database"}, "values": {"is_altermagnet": false, "largest_spin_moment_within_a_sphere_μB": 6.97, "best_other_order_less_best_altermagnet_meV_per_magnetic_atom": -0.6}, "ground_state": {"method": "r²SCAN+rVV10", "program": "dft", "energy_above_hull_meV_per_atom": 0, "magnetic_order": "antiferromagnetic"}, "notes_on_the_results": {"notes": ["It isn't an altermagnet, since a translation takes one spin's atoms to the other's, which makes the two spins' bands the same at every k-point. Of the orders that were searched, the best altermagnet lies 0.6 meV per Gd higher. That compares the best order of each sort on the structure and k-points of the search's rougher runs, and so leaves out what each gains by relaxing."]}}